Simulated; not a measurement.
{"material": "amorphous SiO₂/largely crystalline HfO₂ with an oxide layer of 50% Nb and 50% Tb", "family": "dipole layers between amorphous silica and largely crystalline hafnia", "design": {"dopant": "Nb", "codopant": "Tb", "share": 50}, "added_cations_1e14_per_cm2": {"Nb": 3.63, "Tb": 3.63}, "method": "Learned potentials made this structure. NEP89 quenched the two films, and PET-MAD relaxed them, and then, with every mass set to 25 u, melted the middle of the stack at 5000 K, held it at 3200 K for 4.5 ps, cooled it to 1400 K in 9 ps and then to 100 K, and relaxed it. r²SCAN in our DFT code at 500 eV (PAW, Γ point, dipole correction) then relaxed it for up to 12 steps, towards 0.12 eV/Å. Atoms tagged 0 stayed where the potentials put them, and those tagged 2 moved as one body. The undoped stacks' and crystalline oxides' values were calculated beforehand in our DFT code, with the same PAW files. A threshold shift is the vacuum step of a blank, which is the same stack with a layer of HfO₂, less this stack's. The learned potential is poor for open 4f shells, so it melted Y in place of Tb, and only the DFT relaxation tells the two apart. There Tb is trivalent, with its 4f electrons held in the core, so their levels are left out of the gap.", "check_against_measurements": "This method missed its check: for six elements, differences between mean shifts were 0.32 V off, where 0.25 was allowed and predicting no change gives 0.44. That supports a large change's direction, and not its size. The other quantities are unchecked. No measured shift was compared for Nb. No measured shift was compared for Tb.", "limits": "There is no silicon channel, gate metal or fixed charge, and the layer was put at the interface by hand. The potentials have no explicit long-range electrostatics. PET-MAD's energies favour large dipoles more than r²SCAN's do, so it probably exaggerates differences between layers. The slab's free faces can set its gap. The melt's height is fixed by an assumed volume for each oxide, which the added thickness mostly repeats.", "note": "This is one small glass. Its step scatters from glass to glass by 0.6 to 1.2 V, depending on the layer, so only the mean of many is a prediction. A state's shares are as our DFT code divides it among the atoms, and another division would give other shares.", "caution": "Some of these results are doubtful; see the notes after them.", "zero_of_the_shifts": "The blank only adds HfO₂ to HfO₂, which should shift nothing, yet its vacuum step lies 0.26 ± 0.05 V from that of the stack with no layer, for an unknown cause. So the zero of these shifts is unsure by about that much, and those from the blank were mostly more negative than the measured ones. This layer's mean shift is negative from the blank and positive from the stack with no layer, so the calculation doesn't show which way it moves a threshold.", "threshold_shift_of_all_cells_V": {"mean": -0.138, "standard_error": 0.072, "cells": 128, "mean_from_the_stack_with_no_layer": 0.127}, "r2SCAN": {"vacuum_step_hafnia_less_silica_eV": -0.808, "slab_gap_eV": 3.521, "highest_filled_state_shares": {"O": 0.95, "Si": 0.01, "Hf": 0.03, "Tb": 0.01, "Nb": 0.01}, "lowest_empty_state_shares": {"O": 0.34, "Si": 0.01, "Hf": 0.04, "Tb": 0.01, "Nb": 0.61}, "threshold_shift_V": -1.033, "largest_force_left_eV_per_angstrom": 0.763, "dopants": {"Nb": {"effective_coordination_number": 4.77, "oxygen_bond_angstrom": 1.926, "share_of_its_oxygens_on_Si": 0.37, "share_of_its_oxygens_on_Hf": 0.42}, "Tb": {"effective_coordination_number": 5.77, "oxygen_bond_angstrom": 2.317, "share_of_its_oxygens_on_Si": 0.32, "share_of_its_oxygens_on_Hf": 0.47}}, "Si_O_Si_bridges": 42, "oxygens_on_one_Si": 12, "O_O_bonds": 0}, "structure_from_the_learned_potentials": {"cell_angstrom": [10.5, 10.5, 30.0], "elements": "O Si O Si O O Si Si O Si O Si O O O O Si O O O O Si Si O O O Si O O O O O Si O O O O Si O O O O Si O O Si Si Si O O O Si O O Si O O O O O O Si Si O O O O O Si Si Si Si O Hf O O Hf O O O Hf Hf O O O Hf O Hf O Hf O O Hf O O O O Hf O O O O O Hf Hf O O Hf Hf O O Hf Hf O Hf O O Hf O O O O O O O O Hf O Hf O Hf O O O O O O Hf O O O Hf Hf Hf Tb O O Nb Nb O O O O Tb O O O O Nb O Tb O Tb O Nb O O O", "tags": "001110000111110001010111100110010101011101101011111100110110000000000011112222222112121111212222121111112121222222222121111222211122121211112111111111111111111111111111", "positions_angstrom": [[10.264, 2.8, 5.663], [2.263, 7.018, 7.208], [3.755, 6.821, 11.295], [5.844, 0.182, 12.913], [2.678, 8.541, 13.421], [3.798, 2.827, 8.453], [10.419, 5.594, 7.703], [8.931, 3.667, 6.172], [3.517, 6.931, 6.205], [2.53, 2.767, 16.589], [4.578, 1.237, 10.248], [3.674, 2.51, 10.01], [7.612, 3.731, 11.397], [5.872, 9.946, 11.409], [2.628, 7.058, 8.788], [5.298, 7.05, 8.029], [6.586, 6.3, 8.621], [7.198, 10.216, 13.744], [7.691, 7.498, 8.686], [8.758, 6.272, 10.76], [1.378, 5.684, 7.025], [0.629, 2.842, 14.326], [3.023, 10.037, 14.013], [9.425, 2.408, 10.185], [0.566, 0.229, 11.205], [4.754, 1.205, 6.511], [3.985, 2.627, 6.848], [7.208, 1.308, 10.195], [0.797, 2.59, 12.725], [5.816, 10.239, 8.482], [1.142, 0.468, 6.294], [3.761, 1.689, 16.924], [9.658, 3.0, 8.734], [2.407, 0.623, 12.985], [2.437, 2.69, 6.3], [2.117, 2.93, 15.019], [10.167, 6.987, 8.48], [7.436, 5.391, 11.262], [4.184, 3.9, 10.715], [4.64, 10.157, 13.891], [7.506, 3.908, 5.386], [1.49, 8.285, 10.774], [5.91, 0.362, 10.037], [3.308, 9.922, 7.604], [8.648, 1.508, 12.565], [5.055, 7.336, 6.441], [0.533, 9.491, 10.177], [9.035, 7.394, 9.592], [6.356, 5.658, 10.063], [5.819, 1.782, 12.817], [9.539, 8.83, 10.153], [3.431, 5.125, 11.411], [1.452, 8.335, 6.7], [1.031, 9.946, 8.7], [2.358, 7.015, 10.355], [2.255, 2.142, 10.669], [5.306, 8.948, 6.218], [1.932, 5.46, 10.799], [6.771, 5.724, 12.64], [5.923, 6.235, 5.576], [10.247, 4.506, 8.886], [1.723, 9.815, 7.278], [6.281, 4.722, 6.147], [6.855, 5.044, 7.636], [4.933, 3.802, 6.219], [8.547, 2.899, 7.555], [9.44, 5.187, 6.482], [0.447, 2.175, 8.148], [0.943, 2.064, 6.579], [4.836, 10.209, 7.176], [1.489, 1.385, 11.889], [8.168, 2.193, 11.184], [0.507, 5.281, 17.363], [7.666, 10.121, 17.429], [0.622, 6.444, 24.551], [0.616, 8.886, 24.612], [9.371, 2.498, 24.189], [2.367, 6.493, 22.592], [4.117, 6.443, 24.549], [2.368, 1.246, 22.608], [2.367, 7.739, 24.181], [5.83, 6.886, 20.504], [5.672, 3.645, 18.422], [9.368, 9.218, 22.799], [2.348, 10.474, 18.634], [5.87, 2.498, 24.19], [3.889, 7.431, 17.219], [3.858, 4.056, 19.367], [3.085, 4.186, 17.26], [2.252, 7.055, 20.606], [5.865, 6.497, 22.591], [0.628, 5.4, 20.953], [0.62, 5.081, 23.074], [2.368, 3.964, 22.792], [7.619, 8.886, 24.614], [0.619, 3.643, 24.608], [7.645, 0.118, 20.968], [9.368, 7.742, 24.182], [9.225, 0.571, 18.5], [7.26, 2.534, 20.238], [0.511, 7.978, 20.357], [2.026, 3.086, 19.752], [4.272, 2.342, 20.262], [9.207, 7.085, 20.652], [4.118, 10.333, 23.09], [0.561, 0.566, 20.87], [9.371, 6.494, 22.595], [5.646, 2.406, 16.841], [7.62, 10.334, 23.092], [5.87, 3.969, 22.795], [7.62, 1.201, 24.567], [2.369, 2.496, 24.19], [0.618, 10.333, 23.091], [9.372, 3.964, 22.791], [7.622, 5.08, 23.071], [0.622, 1.199, 24.567], [4.116, 8.884, 24.61], [9.188, 1.323, 20.37], [4.12, 1.198, 24.566], [9.532, 3.25, 19.685], [4.07, 7.832, 20.297], [6.163, 8.915, 16.908], [6.325, 6.06, 18.736], [5.87, 9.222, 22.802], [7.622, 3.643, 24.605], [5.869, 1.25, 22.608], [5.868, 7.74, 24.181], [7.488, 7.991, 20.613], [2.344, 6.218, 16.97], [4.112, 10.488, 20.986], [4.118, 5.08, 23.073], [2.367, 9.219, 22.799], [4.316, 5.235, 20.903], [9.369, 1.245, 22.609], [7.619, 5.366, 20.969], [7.617, 6.446, 24.545], [3.767, 4.978, 12.978], [0.574, 4.368, 19.211], [9.263, 5.886, 19.004], [9.02, 10.176, 15.854], [4.118, 3.641, 24.606], [7.58, 4.262, 19.25], [2.474, 1.065, 20.315], [5.859, 1.052, 20.436], [0.536, 0.27, 16.958], [6.945, 5.303, 15.227], [7.066, 1.154, 16.106], [9.854, 7.03, 17.428], [3.531, 6.876, 13.702], [2.396, 6.205, 14.978], [8.203, 3.872, 17.279], [2.412, 5.76, 19.086], [10.261, 4.173, 14.643], [5.97, 6.836, 16.624], [5.929, 0.548, 18.443], [10.321, 1.527, 14.917], [9.022, 6.497, 15.906], [2.544, 10.116, 15.575], [8.346, 1.018, 14.503], [8.759, 8.395, 18.036], [4.004, 9.733, 17.369], [1.013, 7.86, 17.121], [5.954, 3.858, 13.507], [4.99, 7.194, 14.608], [8.549, 4.504, 15.575], [7.888, 2.965, 14.585], [5.105, 3.474, 15.414], [1.173, 2.288, 17.329]]}, "structure_after_r2SCAN": {"cell_angstrom": [10.5, 10.5, 30.0], "elements": "O Si O Si O O Si Si O Si O Si O O O O Si O O O O Si Si O O O Si O O O O O Si O O O O Si O O O O Si O O Si Si Si O O O Si O O Si O O O O O O Si Si O O O O O Si Si Si Si O Hf O O Hf O O O Hf Hf O O O Hf O Hf O Hf O O Hf O O O O Hf O O O O O Hf Hf O O Hf Hf O O Hf Hf O Hf O O Hf O O O O O O O O Hf O Hf O Hf O O O O O O Hf O O O Hf Hf Hf Tb O O Nb Nb O O O O Tb O O O O Nb O Tb O Tb O Nb O O O", "tags": "001110000111110001010111100110010101011101101011111100110110000000000011112222222112121111212222121111112121222222222121111222211122121211112111111111111111111111111111", "positions_angstrom": [[10.264, 2.8, 5.663], [2.263, 7.018, 7.208], [3.647, 6.91, 11.188], [5.813, 0.168, 12.804], [2.51, 8.931, 13.319], [3.798, 2.827, 8.453], [10.419, 5.594, 7.703], [8.931, 3.667, 6.172], [3.517, 6.931, 6.205], [2.132, 3.305, 16.378], [4.489, 1.225, 10.244], [3.621, 2.525, 10.001], [7.563, 3.738, 11.185], [5.794, 9.884, 11.326], [2.628, 7.058, 8.788], [5.298, 7.05, 8.029], [6.586, 6.3, 8.621], [7.12, 10.187, 13.661], [7.691, 7.498, 8.686], [8.865, 6.31, 10.74], [1.378, 5.684, 7.025], [0.26, 3.145, 14.1], [2.945, 10.39, 13.976], [9.388, 2.353, 10.144], [0.561, 0.283, 11.188], [4.754, 1.205, 6.511], [3.985, 2.627, 6.848], [7.141, 1.298, 10.1], [0.539, 2.778, 12.526], [5.816, 10.239, 8.482], [1.142, 0.468, 6.294], [3.316, 2.365, 17.057], [9.658, 3.0, 8.734], [2.341, 0.993, 12.953], [2.437, 2.69, 6.3], [1.732, 3.273, 14.796], [10.167, 6.987, 8.48], [7.605, 5.385, 11.275], [4.142, 3.921, 10.743], [4.553, 10.373, 13.773], [7.506, 3.908, 5.386], [1.355, 8.274, 10.761], [5.841, 0.364, 10.014], [3.308, 9.922, 7.604], [8.588, 1.516, 12.462], [5.055, 7.336, 6.441], [0.474, 9.549, 10.166], [9.039, 7.44, 9.572], [6.429, 5.77, 10.154], [5.96, 1.749, 12.549], [9.476, 8.912, 10.092], [3.339, 5.17, 11.38], [1.452, 8.335, 6.7], [1.031, 9.946, 8.7], [2.216, 7.027, 10.303], [2.158, 2.265, 10.586], [5.306, 8.948, 6.218], [1.845, 5.474, 10.757], [7.259, 5.586, 12.812], [5.923, 6.235, 5.576], [10.247, 4.506, 8.886], [1.723, 9.815, 7.278], [6.281, 4.722, 6.147], [6.855, 5.044, 7.636], [4.933, 3.802, 6.219], [8.547, 2.899, 7.555], [9.44, 5.187, 6.482], [0.447, 2.175, 8.148], [0.943, 2.064, 6.579], [4.836, 10.209, 7.176], [1.356, 1.569, 11.824], [8.077, 2.187, 11.095], [0.075, 5.887, 16.791], [7.405, 10.491, 17.277], [0.265, 7.192, 24.029], [0.26, 9.634, 24.091], [9.015, 3.246, 23.668], [2.011, 7.241, 22.07], [3.761, 7.191, 24.028], [2.012, 1.994, 22.086], [2.011, 8.487, 23.66], [5.474, 7.555, 19.962], [5.378, 4.185, 17.836], [9.011, 9.966, 22.278], [1.87, 10.945, 18.363], [5.514, 3.246, 23.668], [3.589, 7.855, 16.61], [3.588, 4.737, 18.831], [2.69, 4.811, 16.783], [1.911, 7.671, 20.054], [5.509, 7.245, 22.07], [0.301, 6.064, 20.411], [0.264, 5.828, 22.552], [2.012, 4.712, 22.271], [7.263, 9.634, 24.093], [0.262, 4.39, 24.087], [7.275, 0.807, 20.481], [9.012, 8.49, 23.661], [8.929, 1.08, 18.167], [6.95, 3.206, 19.742], [0.216, 8.632, 19.941], [1.766, 3.828, 19.328], [3.994, 3.127, 19.88], [8.852, 7.771, 20.027], [3.762, 11.08, 22.569], [0.237, 1.294, 20.43], [9.015, 7.242, 22.074], [5.265, 2.639, 16.529], [7.263, 11.082, 22.571], [5.514, 4.716, 22.273], [7.264, 1.948, 24.046], [2.013, 3.244, 23.669], [0.262, 11.08, 22.569], [9.016, 4.712, 22.269], [7.266, 5.828, 22.55], [0.266, 1.947, 24.045], [3.76, 9.632, 24.089], [8.858, 2.016, 19.934], [3.764, 1.946, 24.044], [9.224, 3.89, 19.247], [3.725, 8.55, 19.412], [5.928, 9.194, 17.007], [5.891, 6.539, 18.286], [5.513, 9.97, 22.281], [7.266, 4.391, 24.083], [5.513, 1.998, 22.086], [5.512, 8.488, 23.66], [7.09, 8.667, 20.039], [1.945, 6.81, 16.411], [3.767, 11.196, 20.456], [3.762, 5.828, 22.552], [2.011, 9.966, 22.278], [3.871, 6.023, 20.382], [9.013, 1.993, 22.088], [7.274, 6.058, 20.436], [7.26, 7.193, 24.024], [3.729, 5.166, 12.906], [0.246, 4.963, 18.673], [8.927, 6.427, 18.476], [8.782, 10.388, 15.72], [3.762, 4.389, 24.085], [7.264, 4.877, 18.723], [2.122, 1.808, 19.839], [5.505, 1.789, 19.997], [0.275, 0.716, 16.77], [6.146, 5.197, 15.099], [6.787, 1.374, 15.871], [9.416, 7.514, 16.825], [3.379, 7.249, 13.33], [2.167, 6.481, 14.473], [8.047, 4.464, 16.792], [2.008, 6.419, 18.506], [9.84, 4.464, 14.28], [5.712, 7.225, 16.14], [5.555, 1.056, 18.066], [10.015, 1.823, 14.764], [8.17, 6.99, 15.547], [2.498, 10.531, 15.522], [8.104, 1.199, 14.347], [8.672, 8.81, 17.937], [3.723, 9.947, 17.531], [0.562, 8.382, 16.462], [5.623, 3.822, 13.198], [4.937, 7.565, 14.058], [8.004, 4.908, 15.007], [7.575, 3.137, 14.321], [4.585, 2.922, 14.783], [0.742, 2.92, 17.144]]}, "notes_on_the_results": {"known_limit": "Where our DFT code holds a lanthanide's 4f shell in the core, it uses pslibrary's PAW files with an added f projector. That projector was set by agreement with VASP, so a repeat in VASP isn't wholly independent. "}, "run_times": ["melt and quench of 2 cells with the learned potential PET-MAD, 64 runs (168 atoms): 2,110 to 5,756 s each on 4 vCPUs (AMD EPYC, Intel Xeon).", "r²SCAN relaxation in our DFT code, 128 runs (168 atoms): 141 to 1,227 s each on 16 vCPUs (AMD EPYC, Intel Xeon).", "HSE06 single point in our DFT code, 4 runs (168 atoms): 643 to 1,823 s each on 16 vCPUs (AMD EPYC, Intel Xeon)."]}